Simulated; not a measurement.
{"formula": "BaLaCuSe3", "space_group": "Pnma", "property": "band gap under pressure", "method": {"name": "r²SCAN+rVV10, from cells of slightly less and more volume with the shape and atoms relaxed, at 0 K", "program": "dft", "known_error": "In our tests of r²SCAN on nine mostly stiff crystals without moments, the gap's dE/d ln V was on average 1.0 eV from the measured one and its dE/dP 7 meV per GPa, though a soft crystal's error per GPa can be many times that."}, "notes": ["The remaining notes are on the crystal's structure and ground state.", "r²SCAN+rVV10 puts Cu's and Ag's filled d levels too high, so such a compound's gap is typically 0.6 to 1.1 eV too narrow, and can close."], "caution": "Some of these results are doubtful; see the notes after them.", "values": {"gap_slope_with_pressure_meV_per_GPa": null, "gap_slope_with_log_volume_eV": null, "least_direct_gap_slope_with_log_volume_eV": null, "hydrostatic_bulk_modulus_GPa": 44.8}, "structure": {"cell": {"a": 11.218, "b": 4.275, "c": 13.792}, "sites": [["Ba", "4c", 0.2188, 0.25, 0.005], ["La", "4c", 0.4873, 0.25, 0.7655], ["Cu", "4c", 0.2623, 0.25, 0.2831], ["Se", "4c", 0.0965, 0.25, 0.399], ["Se", "4c", 0.2435, 0.25, 0.6821], ["Se", "4c", 0.4467, 0.25, 0.3795]], "relaxed_in": "r²SCAN+rVV10", "starting_structure": "a calculated one from the Materials Project"}, "ground_state": {"method": "r²SCAN+rVV10", "program": "dft", "energy_above_hull_meV_per_atom": 0, "band_gap_eV": 1.39, "magnetic_order": "none"}, "notes_on_the_results": {"notes": ["With 2% less and more volume (steps of 0.02 in ln V), and the shape and atoms relaxed, the pressure changes by +0.93 and −0.86 GPa, which is a bulk modulus of 44.8 GPa. Each 1% of volume changes a by 0.22%, b by 0.22% and c by 0.56%.", "The r²SCAN+rVV10 gap changes by −31 meV when squeezed and by +11 meV when stretched. Those make no single slope. The squeezed side alone gives a dE/d ln V of 1.55 eV and the stretched side 0.56, and neither counts as a result.", "The least direct gap changes by −31 meV when squeezed and by +11 meV when stretched. Those make no single slope. The squeezed side alone gives a dE/d ln V of 1.55 eV and the stretched side 0.56, and neither counts as a result.", "The remaining notes are on the crystal's structure and ground state.", "An estimate puts this formula's other structure higher. It rests on a stored DFT result in the DFT code's r²SCAN, shifted by a fit to the scale of the DFT code's r²SCAN+rVV10. Only the shift depends on a structure that a learned potential relaxed."]}, "run_times": {"this_property": ["r²SCAN+rVV10 relaxation in a fixed cell, 8 runs (24 atoms, 72 k-points): from 24 s (1 step) to 58 s (4 steps) on 16 vCPUs (AMD EPYC), summing to 6.2 min.", "r²SCAN+rVV10 single point with band energies, 3 runs (24 atoms, bands at 14 k-points): from 12 s to 15 s (both of those: 20 k-points) on 16 vCPUs (AMD EPYC), summing to 40 s.", "Together these used 1.8 vCPU-hours."]}}